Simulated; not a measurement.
{"formula": "Au2(SeO3)2(SeO4)", "space_group": "Cmc2_1", "property": "point defect", "of": {"defect": "F on O's site", "site": ["O", "4a", 0, 0.2897, 0.8111]}, "method": {"name": "DD-RSH-CAM supercell at one k-point, with the atoms held where r²SCAN+rVV10 left them after a search in PBEsol, and corrected for its size", "program": "VASP 6.6.1, with our DFT code for the band gap and the permittivities, and pydefect 0.10.1 for the correction", "known_error": "Seventeen donors' levels were 0.19 eV from measured ones on average, but the six deeper than 0.1 eV were 0.4 off and the worst 1.7."}, "notes": ["Only the nearest neighbours are listed, so longer bonds may be left out.", "The remaining notes are on the crystal's structure and ground state.", "In our tests on compounds of Rh, Ir, Pd, Pt or Au with oxygen or a halogen, the gap in r²SCAN+rVV10 was typically 30 to 50% narrower than HSE06's, which may itself be too wide."], "caution": "Some of these results are doubtful; see the notes after them.", "structure": {"cell": {"a": 16.738, "b": 6.293, "c": 8.269}, "sites": [["Au", "8b", 0.1597, 0.0324, 0], ["Se", "4a", 0, 0.1351, 0.6558], ["Se", "8b", 0.1605, 0.4587, 0.3785], ["O", "4a", 0, 0.2349, 0.476], ["O", "4a", 0, 0.2897, 0.8111], ["O", "8b", 0.0793, 0.0362, 0.1783], ["O", "8b", 0.1533, 0.3461, 0.0219], ["O", "8b", 0.1698, 0.2776, 0.535], ["O", "8b", 0.2402, 0.0287, 0.8212]], "relaxed_in": "r²SCAN+rVV10", "starting_structure": "a measured one from the Crystallography Open Database"}, "values": {"host_band_gap_eV": 3.99, "stable_charges": [1, 0], "transition_levels": [{"charges": "+1/0", "above_valence_band_eV": 2.82, "below_conduction_band_eV": 1.17}]}, "ground_state": {"method": "r²SCAN+rVV10", "program": "our DFT code", "energy_above_hull_meV_per_atom": 8, "magnetic_order": "none"}, "notes_on_the_results": {"notes": ["Charges from +1 to −1 were calculated, in a supercell of 90 atoms whose images lie 10.4 Å apart. There, at one mean-value k-point, away from Γ, VASP relaxed 13 defect structures with PBEsol, and then, with r²SCAN+rVV10, the best at each charge that the defect held. A relaxation stops, often at its first step in the second functional, once it is predicted to gain under 4 meV more in the first or 8 meV in the second, and that gain is counted. One that runs out of steps may have up to 50 meV left. The size correction (after Kumagai and Oba) uses a static permittivity of 4.3 to 8.4 by axis. Of three sites it is on the one that is lowest at a charge of +1, by 0.59 and 0.60 eV in PBEsol. Its other charges were started only there, and on another site its levels may differ. Of the six sites that O has, only three were calculated.", "VASP then ran DD-RSH-CAM on four of the defect's structures and on the perfect cell, with the atoms held. Those are the states that were stable in r²SCAN or might become so, and the hybrid hasn't tested any other charge. The valence-band top is the perfect cell's highest level, moved by r²SCAN's step from its k-point to the true top, and the gap of 4.0 eV is DD-RSH-CAM's by our DFT code. These values leave out spin–orbit coupling, which widens the ground state's gap by 0.08 eV. DD-RSH-CAM's share of exact exchange falls from 100% at short range to 23% at long range, which is the inverse of the crystal's electronic permittivity, and is half way between at 0.4 Å. Where a band edge is made of d levels whose shell isn't full, DD-RSH-CAM's gap can be far too wide: by 1 to 3 eV in the monoxides from MnO to NiO (Liu et al., 2020, J. Phys.: Condens. Matter 32, 015502). In our tests it is 0.7 eV too wide in TiO₂, whose shell is empty, and in LiCoO₂, whose cobalt has no moment, it is 6.5 eV where HSE06 gives 4.2.", "As the Fermi level rises through the gap, the defect's charge goes from +1 to 0. (+1/0) lies 2.82 eV above the valence-band top and 1.17 eV below the conduction-band bottom. No negative state was found to be stable in the gap (though the crossing (0/−1) lies only 0.32 eV inside the conduction band).", "Counting from the valence-band top, the study from r²SCAN+rVV10's energies, in HSE06's gap of 2.7 eV, has (+1/0) at 2.03 eV; (0/−1) unsettled at 2.45 eV. That puts (+1/0) 0.64 eV below HSE06's conduction-band bottom. That study's energy at a charge of 0 isn't plain r²SCAN's, whose self-interaction tends to spread a carrier. The trapped electron's energy is taken from its orbital, as calculated in the same structure without that carrier. Not all of that study's levels are settled.", "At a charge of +1, it has 1 Se at 1.73 Å, where O had 1 Se at 1.61 Å. At a charge of 0, with one unpaired electron and 58% of the atoms' spin on one Au, it has 1 Se at 1.75 Å, where O had 1 Se at 1.61 Å.", "At a charge of 0, DD-RSH-CAM leaves a force of 1.8 eV/Å, net of any in the perfect cell, on an atom, so that state might gain up to some tenths of an eV by relaxing. With self-interaction taken out, the study in r²SCAN traps an electron 0.64 eV from the conduction-band bottom, at a charge of 0. Methods can differ by half an eV or more on such a carrier, even on one structure."]}, "run_times": {"this_property": ["Our DFT code, r²SCAN DFPT permittivity and Born charges with their ground state (30 atoms, 48 k-points, further k-points of its own for the field's response): 4.3 min on 16 vCPUs (AMD EPYC).", "Our DFT code, RPA@r²SCAN dielectric matrix at one q-point with its ground state (30 atoms, 3 k-points, 1,817 empty bands, 150 eV screening cutoff): 81 s on 16 vCPUs (AMD EPYC).", "Our DFT code, DD-RSH-CAM single point (30 atoms, 48 k-points): 3.3 min on 32 vCPUs (AMD EPYC).", "Our DFT code, r²SCAN single point (30 atoms, 24 k-points): 29 s on 4 vCPUs (AMD EPYC).", "Our DFT code, r²SCAN single point (30 atoms, 96 k-points): 18 s on 16 vCPUs (AMD EPYC).", "Our DFT code, r²SCAN single point with band energies (30 atoms, 24 k-points, bands at 49 k-points): 26 s on 16 vCPUs (AMD EPYC).", "Our DFT code, r²SCAN single point with band energies, 2 runs (30 atoms): 30 s (24 k-points, bands at 8 k-points) and 31 s (48 k-points, bands at 4 k-points) on 4 vCPUs.", "Our DFT code, HSE06 single point (30 atoms, 48 k-points): 2.3 min on 32 vCPUs (AMD EPYC).", "Our DFT code, r²SCAN DFPT Γ-point phonons, permittivity and Born charges with their ground state (30 atoms, 48 k-points, further k-points of its own for the field's response): 12 s on one H100 GPU.", "pydefect, finite-size charge corrections, 18 runs: 2 to 4 s each on 4 vCPUs, summing to 45 s.", "Its runs, timed or not, include those on the perfect crystal, and the semilocal search for the defect's structures."]}}